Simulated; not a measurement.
{"formula": "ScHf3Zr3N8", "space_group": "R-3m", "property": "optical response and colour of a metal", "method": {"name": "r²SCAN", "program": "dft", "known_error": "In our tests on 21 metals, its reflectance near 633 nm missed the measured one by 4 percentage points in the median, but by 19 to 28 in copper, TiN and AuAl₂, and in an earlier test by 38 in VN."}, "notes": ["The spectrum is that of independent particles, without local fields or spin–orbit coupling. The free electrons' damping isn't calculated, but taken as 0.1 eV. The transitions between bands are smeared by 0.1 eV, and their lifetimes, which would smooth peaks and dips, are left out.", "A reflectance is a flat surface's at normal incidence, and the colour is that of its mirror reflection in daylight. They and ε are means over polarisations. The film is free-standing and has that mean ε, and the sunlight is AM1.5G. The sphere is far smaller than the wavelength, and a value for a range is a mean over photon energy. The dip is the lowest clear local minimum from 390 to 750 nm, and its place is only rough.", "The lowest plasmon is taken as the first energy at which ε₁ rises through zero with an ε₂ under 2, or under 5 if that zero is sharp. The strongest peak of energy loss can lie far higher. Over 8 eV ε₁ often grazes zero, so the plasmon can be many eV wide, and another zero could have counted. Its energy hasn't been tested against measurement."], "structure": {"cell": {"a": 6.373, "c": 15.675}, "sites": [["Sc", "3a", 0, 0, 0], ["Hf", "9e", 0.5, 0, 0], ["Zr", "9d", 0.5, 0, 0.5], ["N", "6c", 0, 0, 0.2521], ["N", "18h", 0.1623, 0.8377, 0.0793]], "relaxed_in": "r²SCAN", "starting_structure": "a calculated one from the Alexandria database"}, "values": {"unscreened_plasma_energy_of_free_electrons_eV": 5.42, "least_unscreened_plasma_energy_over_polarisations_eV": 5.36, "polarisation_of_plasmon_and_onset": "none, as they are those of the mean ε", "lowest_plasmon_eV": 14.64, "interband_onset_eV": null, "reflectance_percent": {"450 nm": 17, "550 nm": 14, "633 nm": 21, "650 nm": 20}, "permittivity_at_633_nm": {"ε1": 0.58, "ε2": 3.1}, "dip_in_reflectance": {"wavelength_nm": 510, "reflectance_percent": 9}, "interband_ε2": {"0.5 eV": 1.6, "0.75 eV": 0.4, "1 eV": 0.21, "1.25 eV": 0.31, "1.5 eV": 0.46, "2 eV": 2.8, "3 eV": 4.6, "5 eV": 5.4}, "colour_CIELAB": {"L*": 46, "a*": 19, "b*": -4, "C*": 19}, "sunlight_absorbed_by_an_opaque_piece_percent": 46, "daylight_through_a_10_nm_film_percent": 77, "width_of_hyperbolic_range_eV": 0.0, "absorption_of_a_small_sphere_in_water_um2_per_um3": {"400 to 700 nm": 14, "700 to 1350 nm": 27}, "mean_interband_ε2_from_800_to_2500_nm": 0.44}, "ground_state": {"method": "r²SCAN", "program": "dft", "energy_above_hull_meV_per_atom": 41, "magnetic_order": "none"}, "notes_on_the_results": {"notes": ["The free electrons' plasma energy is 5.42 eV (5.5 across c and 5.4 along c). The mean ε₁ first rises through zero at 1.83 eV, but with an ε₂ of 2.3 that is too damped to count as a plasmon. With such a loss a zero counts only if its width is under a fifth of its energy, and this one's width is 0.50 eV. The lowest zero that is sharp, or has little loss, is the plasmon at 14.64 eV.", "Up to 8 eV, the mean ε₂ of the transitions between bands has local peaks of 2.9 at 2.0 eV, 6.1 at 3.2 eV and 6.3 at 4.3 eV. It is already over 1 at 0.3 eV, the lowest energy that is looked at, so no onset is given. But it falls under 1 higher up. Counting only energies below 5 eV, it stays there longest from 0.57 eV, and that stretch ends at 1.73 eV. A clear window, in which it stays under 1 just above the plasmon, is looked for only where the plasmon lies under 5 eV.", "Between 0.5 and 5 eV, a small sphere of it in water absorbs with its most prominent peak at 1.62 eV, where its cross-section for each volume is 142 μm² per μm³ and ε is −3.6 + 1.1i for the polarisation that absorbs most. The sphere's plasmon needs ε₁ near −3.5 and a small ε₂."]}, "run_times": {"this_property": ["r²SCAN single point with independent-particle optics (15 atoms, 7×7×7 k-mesh, 178 bands, k·p interpolation between the k-points): 1.9 min on 4 vCPUs (AMD EPYC)."]}}